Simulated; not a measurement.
{"material": "amorphous B₅₃Si₄₇ oxide", "family": "silicate glasses and oxynitrides", "design": {"base": "B", "second": "Si", "second_percent": 47, "third": null, "third_percent": 0, "fourth": null, "fourth_percent": 0, "nitrogen": 0}, "nominal_atomic_percent": {"B": 19.38, "O": 63.44, "Si": 17.18}, "method": "One cell of this glass, which learned potentials quenched from the melt and DFT then relaxed. One cell's values scatter about the glass's. Springs kept the hot anions from pairing. So fast a quench leaves more disorder than a real glass has, and the composition may really crystallise or unmix. VASP then calculated the cells in r²SCAN+rVV10 at one k-point, without spin. A cell counts as relaxed if no force is over 0.15 eV/Å. A learned potential proposes how the ions follow a strain or a field, and directions in which it slides are pinned. That can leave one cell's modulus a fifth too high. The moduli are Voigt's averages, an upper bound. Neighbours are counted within 1.32 times the cation's usual distance to its three nearest anions, and their means are over the cations. The mean bond length averages each kind of bond's median. The formation energy is from the elements' crystals and molecules, whose runs had their own cutoff and k-meshes, with no correction. The electrons' responses are plain r²SCAN's. The spectrum is of independent electrons on a finer mesh, with the empty bands raised by HSE06's shift. Tauc's line is fitted where α is 30,000 to 200,000 per cm, and no gap is given where it ends well below the cells' lowest transitions. The index is at 633 nm, from ε∞ in a finite field, with that spectrum's dispersion.", "check_against_measurements": {"summary": "Against measurements on dense films and bulk glasses of oxides and oxynitrides, this method's mean error, and its root-mean-square error in a change, were: density 1% low and 5% (45 cases); Young's modulus 18% low and 21% (29 cases); index 1% high and 3% (34 cases); dielectric constant κ 3% low and 37% (76 cases); Tauc gap 13% low and 23% (31 cases, and 1 with no value). Over amorphous materials of all sorts, they were 1% high and 2% for 50 bond lengths, and 1% high and 13% for 53 coordination numbers. No formation energy or thermal conductivity was compared.", "properties": {"density": {"bar": "met", "least_change_taken_as_resolved": "12%"}, "Young's modulus": {"bar": "missed, with an error in a change of 21% (23% among films), against a bar of 11% and 64% for predicting no change", "least_change_taken_as_resolved": "26%"}, "refractive index": {"bar": "missed, with an error in a change of 4.1% among films, against a bar of 3.5% and 19% for predicting no change", "least_change_taken_as_resolved": "7%"}, "dielectric constant κ": {"bar": "missed, with an error in a change of 37% (45% among films), against a bar of 15% and 90% for predicting no change", "least_change_taken_as_resolved": "57%"}, "Tauc gap": {"bar": "missed, with an error in a change of 23%, against a bar of 9% and 39% for predicting no change", "least_change_taken_as_resolved": "26%"}, "mean bond length": {"bar": "missed, with an error in a change of 2.7% among films, against a bar of 2% and 22% for predicting no change", "least_change_taken_as_resolved": "4%"}, "mean coordination number": {"bar": "missed, with an error in a change of 13% (15% among films), against a bar of 10% and 69% for predicting no change", "least_change_taken_as_resolved": "17%"}}}, "atoms_in_the_cell": {"B": 20, "O": 64, "Si": 17}, "density_g_per_cm3": 2.007, "youngs_modulus_gpa": 31.177, "mean_coordination": 3.459, "mean_bond_length_angstrom": 1.502, "formation_energy_ev_per_atom": -2.743, "bulk_modulus_gpa": 16.95, "shear_modulus_gpa": 13.062, "failures": [], "structure_from_the_learned_potential": {"cubic_cell_side_angstrom": 11.26, "positions_angstrom": {"B": [[10.288, 5.121, 5.335], [0.159, 0.501, 5.987], [10.481, 1.575, 0.15], [4.332, 11.114, 4.918], [2.718, 0.559, 10.818], [5.065, 0.895, 10.499], [6.477, 0.214, 3.942], [6.597, 8.098, 0.139], [8.773, 10.51, 8.389], [9.756, 3.745, 0.975], [5.914, 9.327, 4.708], [6.747, 2.595, 5.986], [6.738, 2.464, 3.557], [3.882, 9.358, 7.836], [5.017, 7.121, 4.56], [1.815, 0.684, 2.571], [2.899, 2.352, 1.282], [2.922, 9.774, 2.615], [0.581, 10.71, 0.192], [4.163, 4.802, 8.961]], "O": [[6.222, 3.793, 11.194], [1.64, 11.009, 10.638], [3.939, 0.107, 10.43], [9.279, 0.503, 8.461], [2.819, 11.072, 2.158], [10.404, 1.336, 5.621], [0.175, 7.65, 7.515], [3.905, 9.014, 2.086], [4.395, 3.479, 9.041], [3.382, 5.415, 9.886], [8.789, 4.35, 0.239], [4.63, 6.771, 3.31], [6.74, 7.717, 8.484], [0.774, 6.499, 2.715], [5.746, 2.495, 6.906], [10.878, 8.743, 3.649], [9.64, 3.918, 5.214], [10.614, 2.011, 10.116], [3.183, 0.382, 5.393], [6.435, 3.048, 2.376], [9.991, 2.904, 7.715], [5.557, 1.305, 0.454], [3.997, 3.153, 1.448], [5.96, 9.03, 10.605], [6.473, 3.098, 4.734], [4.683, 5.507, 7.915], [11.154, 5.263, 6.386], [7.435, 5.225, 9.391], [2.274, 5.998, 7.159], [7.649, 7.372, 10.898], [9.241, 7.006, 8.746], [0.299, 10.506, 5.441], [9.506, 9.513, 7.785], [6.091, 7.993, 4.697], [3.922, 6.666, 0.82], [9.905, 2.382, 1.081], [5.643, 1.295, 9.327], [2.107, 9.347, 3.623], [6.159, 7.858, 1.404], [10.107, 6.163, 4.437], [8.111, 2.679, 9.589], [10.637, 4.52, 1.666], [1.101, 0.894, 6.904], [5.104, 9.872, 8.197], [3.736, 8.016, 7.803], [0.672, 0.176, 3.124], [1.919, 7.552, 10.625], [7.318, 1.19, 3.544], [4.711, 9.822, 5.206], [1.134, 7.239, 5.165], [0.557, 9.447, 0.758], [3.489, 1.466, 7.762], [7.546, 10.256, 8.913], [7.996, 2.157, 6.285], [6.855, 10.185, 4.199], [4.359, 6.612, 5.614], [10.917, 8.753, 9.789], [1.669, 5.256, 0.599], [2.597, 1.839, 0.047], [10.852, 0.315, 0.521], [2.826, 10.165, 7.55], [10.889, 6.927, 0.445], [2.055, 2.008, 2.33], [5.158, 0.608, 4.141]], "Si": [[0.462, 8.15, 11.04], [0.327, 5.768, 1.354], [10.255, 8.225, 8.421], [7.771, 6.802, 9.369], [0.878, 6.539, 6.596], [5.549, 2.826, 1.047], [9.47, 2.029, 8.97], [9.558, 2.602, 6.18], [6.324, 9.205, 9.015], [2.64, 0.389, 6.937], [7.632, 3.985, 10.42], [2.736, 6.219, 11.097], [0.047, 7.197, 3.969], [3.789, 6.576, 7.108], [4.646, 7.584, 1.913], [0.627, 10.002, 3.942], [4.861, 2.177, 8.211]]}}, "structure_relaxed_by_dft": {"cubic_cell_side_angstrom": 11.244, "positions_angstrom": {"B": [[10.25, 5.121, 5.319], [0.128, 0.497, 5.991], [10.468, 1.561, 0.165], [4.299, 11.096, 4.909], [2.713, 0.536, 10.813], [5.072, 0.874, 10.507], [6.467, 0.237, 3.974], [6.613, 8.146, 0.116], [8.791, 10.499, 8.305], [9.757, 3.736, 0.997], [5.907, 9.317, 4.728], [6.708, 2.611, 6.001], [6.713, 2.492, 3.571], [3.839, 9.297, 7.784], [5.063, 7.083, 4.548], [1.803, 0.709, 2.577], [2.879, 2.369, 1.266], [2.899, 9.769, 2.611], [0.581, 10.673, 0.204], [4.146, 4.756, 8.961]], "O": [[6.216, 3.803, 11.169], [1.638, 10.965, 10.627], [3.945, 0.085, 10.457], [9.281, 0.511, 8.432], [2.813, 11.078, 2.173], [10.36, 1.335, 5.618], [0.252, 7.607, 7.577], [3.88, 9.002, 2.088], [4.363, 3.43, 9.061], [3.369, 5.397, 9.869], [8.782, 4.329, 0.259], [4.683, 6.777, 3.28], [6.708, 7.682, 8.458], [0.774, 6.526, 2.716], [5.706, 2.482, 6.913], [10.815, 8.748, 3.635], [9.606, 3.916, 5.203], [10.595, 2.003, 10.112], [3.146, 0.373, 5.392], [6.405, 3.061, 2.383], [9.98, 2.918, 7.706], [5.564, 1.316, 0.469], [3.979, 3.178, 1.406], [6.005, 9.084, 10.548], [6.44, 3.124, 4.749], [4.684, 5.451, 7.912], [11.11, 5.274, 6.375], [7.464, 5.22, 9.375], [2.292, 5.919, 7.072], [7.648, 7.384, 10.866], [9.237, 7.03, 8.716], [0.27, 10.491, 5.431], [9.575, 9.513, 7.741], [6.106, 7.987, 4.73], [3.966, 6.678, 0.786], [9.919, 2.374, 1.106], [5.644, 1.255, 9.32], [2.065, 9.341, 3.607], [6.166, 7.931, 1.384], [10.073, 6.158, 4.414], [8.103, 2.671, 9.575], [10.637, 4.52, 1.68], [1.068, 0.876, 6.92], [5.059, 9.821, 8.146], [3.709, 7.953, 7.718], [0.655, 0.199, 3.123], [1.928, 7.538, 10.611], [7.301, 1.219, 3.577], [4.673, 9.794, 5.173], [1.092, 7.265, 5.171], [0.572, 9.415, 0.793], [3.476, 1.403, 7.779], [7.531, 10.228, 8.734], [7.962, 2.183, 6.309], [6.854, 10.199, 4.263], [4.426, 6.51, 5.583], [10.901, 8.762, 9.802], [1.7, 5.255, 0.633], [2.571, 1.822, 0.046], [10.833, 0.293, 0.524], [2.772, 10.103, 7.523], [10.884, 6.897, 0.43], [2.043, 2.032, 2.327], [5.137, 0.622, 4.152]], "Si": [[0.473, 8.135, 11.036], [0.344, 5.764, 1.367], [10.287, 8.226, 8.414], [7.771, 6.802, 9.342], [0.889, 6.518, 6.587], [5.536, 2.844, 1.045], [9.466, 2.028, 8.956], [9.525, 2.608, 6.175], [6.313, 9.197, 8.941], [2.603, 0.359, 6.938], [7.633, 3.98, 10.409], [2.756, 6.21, 11.086], [0.017, 7.209, 3.962], [3.808, 6.5, 7.057], [4.664, 7.603, 1.893], [0.589, 10.001, 3.928], [4.838, 2.138, 8.219]]}}, "run_times": ["melt and quench on the learned potential PET-MAD-S 1.6 (with VASP's single points, to correct its pressure), 4 runs (101 to 104 atoms): 3,390 to 3,725 s each on 4 vCPUs (Intel Xeon).", "r²SCAN+rVV10 relaxation in VASP, 6 runs (96 to 104 atoms): 247 to 1,153 s each on 16 vCPUs (AMD EPYC, Intel Xeon).", "r²SCAN response to a field in VASP, 4 runs (101 to 104 atoms): 919 to 1,781 s each on 16 vCPUs (AMD EPYC).", "r²SCAN response to a field in VASP (again, by damped steps, as the Born charges had missed their sum rule), 3 runs (101 to 104 atoms): 1,245 to 2,632 s each on 16 vCPUs (AMD EPYC, Intel Xeon).", "r²SCAN+rVV10 force constants in VASP, 4 runs (101 to 104 atoms): 441 to 637 s each on 16 vCPUs (AMD EPYC, Intel Xeon).", "r²SCAN+rVV10 elastic constants in VASP, 6 runs (96 to 104 atoms): 636 to 1,100 s each on 16 vCPUs (AMD EPYC, Intel Xeon).", "HSE06 levels in VASP, 4 runs (101 to 104 atoms): 143 to 245 s each on 16 vCPUs (AMD EPYC).", "r²SCAN optical spectrum in VASP, 4 runs (101 to 104 atoms): 465 to 765 s each on 16 vCPUs (AMD EPYC, Intel Xeon).", "melt and quench on the learned potential PET-MAD-S 1.6, 2 runs (96 to 104 atoms): 4,275 to 4,568 s each on 4 vCPUs (AMD EPYC)."]}